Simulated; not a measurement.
{"formula": "Hg2ZnCl6", "space_group": "C2/c", "property": "orbital make-up of the electronic states", "method": {"name": "r²SCAN+rVV10, with Löwdin's projections of the states", "program": "our DFT code", "known_error": "In our tests on 61 crystals, our DFT code and VASP agreed within 0.05 eV on a centre and 1 point on a share nine times in ten, but another choice of orbitals often changes a share by 10 to 60% of itself, and typically moves a centre by 0.1 eV, or by 0.3 for an early metal's d and 0.7 for a metal's p."}, "notes": ["Our DFT code projects the states on free atoms' orbitals, made orthogonal by Löwdin's method, and our own script averages over energy, so counts and shares are approximate.", "A shell's centre is the mean energy of the middle 80% of its filled states, over all its element's atoms, and its marks are the means around their 10% and 90% points. Its count includes its share of the bonds, so a formally empty shell has one too.", "In our tests against measurement (in arXiv:1505.05245 and arXiv:2007.11150), r²SCAN put the d states of Zn and Cd 1.6 to 3.2 eV too high.", "Energies are from the valence-band top, and states are counted down to −17 eV. A shell may have gaps between its marks, so its centre is a mean and needn't be a level. Weight in a distant band can pull a mark far out, and the centre too.", "The shares of the highest filled and the lowest empty state are means over any states that are degenerate with them. Those within 0.3 eV can differ, since a flatter band nearby can outweigh that state.", "These states are calculated without spin–orbit coupling, which would split Hg 5d.", "The remaining notes are on the crystal's structure and ground state.", "The gap of a halide in r²SCAN+rVV10 is typically 25 to 35% too narrow, by our tests."], "caution": "Some of these results are doubtful; see the notes after them.", "values": {"filled_shells": {"Hg 5d": {"electrons_per_atom": 9.9, "centre_eV": -5.26, "lower_mark_eV": -6.0, "upper_mark_eV": -3.5}, "Zn 3d": {"electrons_per_atom": 10.0, "centre_eV": -5.31, "lower_mark_eV": -5.6, "upper_mark_eV": -4.0}, "Cl 3p": {"electrons_per_atom": 5.6, "centre_eV": -1.74, "lower_mark_eV": -4.5, "upper_mark_eV": -0.4}}, "shares_within_0.3_eV_of_the_valence_band_top_percent": {"Cl 3p": 87, "Hg 5d": 11, "the rest": 2}, "shares_within_0.3_eV_of_the_conduction_band_bottom_percent": {"Cl 3p": 32, "Hg 5d": 2, "the rest": 66}, "shares_of_the_highest_filled_state_percent": {"Cl 3p": 86, "Hg 5d": 13, "the rest": 2}, "shares_of_the_lowest_empty_state_percent": {"Cl 3p": 30, "Hg 5d": 3, "the rest": 68}}, "structure": {"cell": {"a": 12.45, "b": 13.456, "c": 5.993, "beta": 108.97}, "sites": [["Hg", "8f", 0.2165, 0.0928, 0.4873], ["Zn", "4e", 0, 0.3173, 0.25], ["Cl", "8f", 0.1121, 0.2564, 0.5924], ["Cl", "8f", 0.1287, 0.4164, 0.1377], ["Cl", "8f", 0.1182, 0.0845, 0.075]], "relaxed_in": "r²SCAN+rVV10", "starting_structure": "a calculated one from the Alexandria database"}, "ground_state": {"method": "r²SCAN+rVV10", "program": "our DFT code", "energy_above_hull_meV_per_atom": 43, "magnetic_order": "none"}, "notes_on_the_results": {"notes": ["The rest of the states lies in shells that aren't named, such as most elements' outer s, or in no orbital, as between the atoms. At the conduction-band bottom it is so large that the named shells are a poor description. Most metals' empty p shells aren't projected on, so their neighbours' counts and shares take in part of that weight."]}, "run_times": {"this_property": ["Our DFT code, r²SCAN+rVV10 single point with density of states (18 atoms, 45 k-points, 490-point k-mesh for the density of states): 59 s on 16 vCPUs (Intel Xeon)."]}}